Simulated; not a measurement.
{"material": "amorphous Ta₃₈Al₃₁Hf₃₁ oxide", "nominal_atomic_percent": {"Al": 10.21, "Hf": 10.21, "O": 67.05, "Ta": 12.52}, "how_its_cells_were_made": "The learned potential PET-MAD-S 1.6 cooled 6 melts of about 97 atoms (starting temperature 3800 to 4400 K) at 84 to 97 K/ps, with its pressure corrected to DFT's, to 45% of their starting temperature, and then to 300 K in a few ps. VASP, in r²SCAN+rVV10 without spin, then relaxed each glass's atoms and volume at 0 K. Springs kept the hot anions from pairing. So fast a quench leaves more disorder than a real glass has, and the composition may really crystallise or unmix.", "cell": "Number 6 of 6. One cell's values scatter about the glass's.", "atoms_in_the_cell": {"Al": 9, "Hf": 10, "O": 66, "Ta": 13}, "structure": {"method": "A learned potential's quench, last relaxed in r²SCAN+rVV10 by our DFT code.", "cubic_cell_side_angstrom": 10.805, "positions_angstrom": {"Al": [[2.88, 10.07, 10.56], [4.76, 10.58, 2.22], [0.86, 4.7, 7.33], [7.99, 0.23, 10.5], [9.78, 6.71, 6.03], [3.72, 0.79, 4.79], [10.46, 3.48, 5.06], [1.02, 7.63, 8.13], [0.21, 10.4, 0.16]], "Hf": [[9.66, 1.73, 7.88], [1.6, 9.71, 3.12], [4.39, 4.89, 7.91], [9.81, 10.31, 4.92], [8.1, 4.3, 6.82], [8.41, 4.55, 3.32], [1.42, 2.1, 10.0], [4.27, 9.18, 7.39], [6.48, 7.07, 6.89], [1.42, 10.71, 7.12]], "O": [[7.51, 4.76, 10.23], [9.76, 6.05, 3.11], [0.54, 6.41, 6.91], [1.84, 5.48, 4.3], [6.41, 1.56, 10.36], [7.41, 7.42, 10.23], [5.33, 0.15, 7.96], [10.28, 3.53, 3.35], [10.23, 8.25, 8.52], [3.26, 1.01, 10.31], [4.76, 1.43, 1.73], [7.66, 8.09, 2.79], [7.14, 5.48, 2.09], [2.33, 4.65, 8.26], [6.02, 9.91, 3.18], [9.43, 9.84, 10.48], [1.27, 10.57, 9.52], [1.87, 7.85, 3.31], [1.09, 10.27, 5.08], [4.27, 9.61, 0.85], [3.96, 4.63, 3.38], [5.33, 1.46, 4.55], [6.33, 5.11, 7.43], [9.73, 5.94, 9.88], [4.4, 6.83, 7.18], [1.6, 9.7, 1.05], [0.5, 1.27, 0.97], [10.14, 4.07, 7.94], [10.19, 10.8, 6.89], [2.94, 3.35, 10.7], [9.55, 5.03, 5.38], [8.06, 0.61, 8.7], [3.44, 10.48, 3.44], [4.24, 5.53, 9.84], [5.54, 8.8, 5.77], [6.03, 8.45, 8.39], [10.01, 7.73, 1.0], [1.07, 1.78, 7.96], [3.34, 0.06, 6.36], [0.69, 4.11, 10.29], [8.1, 3.13, 8.56], [9.64, 8.15, 4.99], [5.28, 7.18, 0.75], [7.93, 2.48, 3.11], [4.0, 3.9, 6.17], [2.11, 8.83, 7.44], [3.84, 9.07, 9.39], [7.94, 0.26, 5.03], [7.26, 3.99, 4.92], [1.65, 6.88, 9.57], [6.97, 6.84, 4.96], [1.16, 3.69, 5.89], [10.25, 1.06, 3.7], [10.08, 2.13, 9.8], [9.27, 2.53, 5.99], [10.37, 9.53, 2.98], [2.4, 5.88, 1.29], [9.27, 3.64, 1.06], [8.43, 6.44, 7.17], [8.59, 0.88, 1.2], [6.79, 2.35, 6.67], [2.61, 2.07, 4.31], [4.52, 7.35, 3.4], [5.26, 3.97, 0.91], [4.97, 2.96, 8.84], [6.74, 9.88, 0.08]], "Ta": [[5.59, 8.61, 10.34], [6.32, 1.61, 8.37], [7.09, 1.91, 4.77], [2.32, 5.28, 10.27], [2.95, 6.28, 3.02], [4.67, 2.33, 0.13], [6.04, 8.22, 3.98], [9.77, 1.96, 2.1], [2.89, 3.84, 4.75], [9.35, 4.06, 9.99], [9.46, 7.82, 2.82], [9.26, 7.76, 10.06], [6.22, 5.5, 0.5]]}}, "density": {"method": "The volume that VASP's r²SCAN+rVV10 gave after the learned potential's quench.", "known_error": "It was 4% from the measured density (root mean square) in 45 oxide glasses and dense films.", "g_per_cm3": 7.16}, "thermal_conductivity": {"method": "Calculated by the harmonic theory of Allen and Feldman, in r²SCAN+rVV10 without spin, by our plane-wave PAW DFT code. That relaxed the cell's atoms again at its volume, to 0.003 eV/Å, and found its force constants by perturbation theory, at 500 eV and Γ. They were interpolated to 4×4×4 wavevectors, with the long-ranged forces of the Born charges. A mode's diffusivity sums its couplings to the others by the heat flux, and we gave that sum's delta function a Gaussian's standard deviation of 1.2 meV, which is four spacings of the lower half of the modes. The modes have Bose–Einstein statistics, and the structure is frozen at every temperature. Anharmonicity, the long free paths of sound waves, any electrons' heat and a film's interfaces are left out.", "known_error": "It usually reads low, and it failed its check on films. For about 55 bulk oxide glasses at room temperature, it gave a median 0.8 of the measured value, and 0.65 to 1.1 for eight in ten. About a quarter of those were measured as diffusivities, which we multiplied by our own heat capacities. For 19 oxide and nitride films the median was 0.8 too, but that range was 0.5 to 1.6, and it predicted the changes between one laboratory's films no better than assuming none. In–Zn and In–Ga–Zn oxides read 0.45 to 0.75, and no oxide of Hf or Zr could be checked. Other temperatures are nearly unchecked, and the cold values can be much lower still, as Si₃N₄'s was at 100 K.", "at_300_k_w_per_m_k": 0.731, "along_x_y_and_z_at_300_k_w_per_m_k": [0.717, 0.742, 0.734], "by_temperature_w_per_m_k": {"100 K": 0.344, "150 K": 0.483, "200 K": 0.589, "250 K": 0.67, "300 K": 0.731, "400 K": 0.812, "500 K": 0.859, "600 K": 0.889}}, "dielectric_response": {"method": "Perturbation theory in r²SCAN+rVV10 by our DFT code, on a shifted 2×2×2 mesh, with the ions' part from the harmonic modes at Γ. One soft mode can dominate that part in a cell.", "known_error": "These weren't themselves checked against measurements. In 356 oxide cells both constants were a median 2% above those of a method in VASP, whose static constant erred by about 25% against measured oxides. That one was 1.6 to 1.8 times too high for five of nine films with much La or Zr, and only 0.4 to 0.6 of the four highest measured constants, those of Nb₂O₅, SrTa₂O₆, LaLuO₃ and a bismuth borate.", "electronic_dielectric_constant": 3.86, "static_dielectric_constant": 14.2, "mean_born_charges_e": {"Al": 3.13, "Hf": 4.86, "O": -2.27, "Ta": 5.64}}, "run_times": ["r²SCAN+rVV10 relaxation, perturbation theory with a field and Allen–Feldman sums in our DFT code (98 atoms): 550 s on 16 vCPUs (AMD EPYC)."]}